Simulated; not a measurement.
{"formula": "Sr2CaIn2Bi4", "space_group": "C2/m", "property": "relaxed structure and formation energy", "method": {"name": "r²SCAN+rVV10", "program": "our DFT code"}, "notes": ["DFT took every step of the relaxation. No distortion of lower symmetry was looked for, except any that an order of spins or orbitals brings, so the crystal may be unstable against one.", "The values with spin–orbit coupling rest on a further run, with no atom moved. All the others leave it out. In our tests on six compounds, our DFT code and VASP differed by 0.01 eV per atom on average in the coupling's effect on the formation energy.", "The hull is built from a list of measured and predicted phases of these elements, in the same method. Most of those were relaxed by a learned potential and then loosely by DFT, which in a few left the potential's cell as it was.", "Without spin–orbit coupling, which lowers free atoms of Tl, Pb, Bi and Po, the cohesive energy is too high.", "The states at the Fermi level are averaged over about 0.1 eV.", "A label such as Bi1 counts that element's sites, in the structure's order.", "The formation energy is relative to fcc Sr (ferromagnetic in r²SCAN+rVV10, unlike the real metal; the moments lower that metal by about 8 meV per Sr atom), fcc Ca, fcc In and rhombohedral Bi.", "Our list of phases has no other structure of this formula, so none was compared."], "caution": "Some of these results are doubtful; see the notes after them.", "structure": {"cell": {"a": 16.843, "b": 4.955, "c": 7.604, "beta": 111.28}, "sites": [["Sr", "4i", 0.1281, 0, 0.5995], ["Ca", "2a", 0, 0, 0], ["In", "4i", 0.3341, 0, 0.0006], ["Bi", "4i", 0.2128, 0, 0.2328], ["Bi", "4i", 0.5087, 0, 0.2824]], "relaxed_in": "r²SCAN+rVV10", "before_relaxation": {"source": "a calculated one from the Alexandria database", "space_group": "C2/m", "cell": {"a": 17.07, "b": 4.871, "c": 7.888, "beta": 108.16}, "sites": [["Sr", "4i", 0.1283, 0, 0.5875], ["Ca", "2a", 0, 0, 0], ["In", "4i", 0.3349, 0, 0.0007], ["Bi", "4i", 0.2136, 0, 0.2364], ["Bi", "4i", 0.4993, 0, 0.2873]]}}, "values": {"formation_energy_eV_per_atom": -0.699, "energy_above_hull_meV_per_atom": 31, "cohesive_energy_eV_per_atom": 3.1, "band_gap_eV": 0.0, "states_at_fermi_level_per_eV_per_atom": 0.25, "unenhanced_sommerfeld_coefficient_mJ_per_K2_per_mol_of_atoms": 0.6, "density_g_per_cm3": 7.19, "volume_Å3_per_atom": 32.85, "magnetic_order": "none", "formation_energy_with_spin_orbit_eV_per_atom": -0.685, "band_gap_with_spin_orbit_eV": 0.0, "states_at_fermi_level_with_spin_orbit_per_eV_per_atom": 0.29, "dimensions_of_bonding": 3, "is_polar": false, "nearest_neighbours_Å": {"In–Bi": 2.94, "Ca–Bi": 3.25, "Sr–Bi": 3.53}, "neighbours": {"Sr": "7 Bi (4 at 3.53, 1 at 3.56 and 2 at 3.71 Å), 3 In (1 at 3.70 and 2 at 3.79 Å) and 1 Sr at 4.02 Å", "Ca": "6 Bi (4 at 3.25 and 2 at 3.37 Å) and 4 In at 3.74 Å", "In": "4 Bi (1 at 2.94, 2 at 2.98 and 1 at 3.15 Å), 3 Sr (1 at 3.70 and 2 at 3.79 Å), 2 Ca at 3.74 Å and 2 In at 3.76 Å", "Bi1": "3 In (2 at 2.98 and 1 at 3.15 Å), 1 Ca at 3.37 Å and 3 Sr (2 at 3.53 and 1 at 3.56 Å)", "Bi2": "1 In at 2.94 Å, 2 Ca at 3.25 Å, 1 Bi at 3.43 Å and 4 Sr (2 at 3.53 and 2 at 3.71 Å)"}, "lowest_mixture_of_other_formulas": [{"formula": "Sr5In2Bi6", "space_group": "Pbam", "share_of_atoms": 0.433, "formation_energy_eV_per_atom": -0.859, "structure_is_from": "the Materials Project"}, {"formula": "Ca5In2Bi6", "space_group": "Pbam", "share_of_atoms": 0.289, "formation_energy_eV_per_atom": -0.781, "structure_is_by_analogy": true}, {"formula": "SrIn2Bi2", "space_group": "P6_3/mmc", "share_of_atoms": 0.278, "formation_energy_eV_per_atom": -0.474, "structure_is_by_analogy": true}], "energy_above_that_mixture_meV_per_atom": 31}, "notes_on_the_results": {"notes": ["Started from a learned potential's guess instead, DFT relaxes the crystal into another form, which isn't clearly lower.", "No moments survive from a start with parallel spins.", "Its electrons could fill whole bands, but these overlap the next by at least 1.47 eV."], "on_the_method": {"known_error": "On compounds with a large volume per atom in our tests, it missed measured formation enthalpies by 0.06 eV per atom and volumes by 1.7% on average. Its competing phases and elements may have used any of our builds. Put on one zero, their energies agreed within 0.13 meV per atom in nine of ten, but about one magnetic run in fifty ended in another state."}}, "run_times": {"relaxation_and_ground_state": ["The learned potential PET-MAD, first guess at the structure, which DFT may not use (9 atoms): 12 s on 4 vCPUs (Intel Xeon).", "Our DFT code, r²SCAN+rVV10 single point, 4 runs (9 atoms): from 13 s (135 k-points, light settings) to 16 s (36 k-points, spin-polarised) on 4 vCPUs (AMD EPYC), summing to 58 s.", "Our DFT code, r²SCAN+rVV10 single point, 4 runs (9 atoms): from 8 s (135 k-points, spin-polarised, light settings) to 12 s (320 k-points) on 16 vCPUs (AMD EPYC), summing to 42 s.", "Our DFT code, r²SCAN+rVV10 relaxation, 5 runs (9 atoms): from 5 s (60 k-points, 2 steps) to 28 s (320 k-points, 9 steps) on 16 vCPUs (AMD EPYC), summing to 80 s.", "Our DFT code, r²SCAN+rVV10 single point with band energies (9 atoms, 160 k-points, bands at 241 k-points): 16 s on 16 vCPUs (AMD EPYC).", "Our DFT code, r²SCAN+rVV10 single point with density of states (9 atoms, 72 k-points, 576-point k-mesh for the density of states): 9 s on 16 vCPUs (AMD EPYC).", "Our DFT code, r²SCAN+rVV10+SOC single point with density of states (9 atoms, 72 k-points, 576-point k-mesh for the density of states): 41 s on 16 vCPUs (AMD EPYC).", "Together these used 55 vCPU-minutes."]}}